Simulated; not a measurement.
{"formula": "BaMg5Bi4", "space_group": "P-3m1", "property": "effective masses", "method": {"name": "r²SCAN+rVV10 without spin–orbit coupling or phonons, as the bare bands' conductivity masses, averaged over each edge's carriers at 300 K", "program": "The DFT code and BoltzTraP2 26.3.1", "known_error": "In our tests on two lead chalcogenides, of whose gaps spin–orbit coupling takes much, masses without it were about four times the measured ones or more."}, "notes": ["A carrier's mass is the harmonic mean over directions.", "The distance to the next band is the least at one k-point, among the states within 0.1 eV of the edge.", "The remaining notes are on the crystal's structure and ground state.", "Without spin–orbit coupling, the gap in r²SCAN+rVV10 of a compound of Pb, Bi or Po can be far wider than the real one, as it is in PbTe and Bi₂Te₃.", "With spin–orbit coupling a gap in r²SCAN+rVV10 is usually too narrow, so it needn't be nearer the real one than the gap without."], "caution": "Some of these results are doubtful; see the notes after them.", "values": {"electron_mass_mₑ": 0.31, "electron_masses_by_direction_mₑ": {"in the ab plane": 0.25, "along c": 0.63}, "electron_density_of_states_mass_mₑ": 0.91, "effective_density_of_conduction_states_at_300_K_per_cm3": 2.2e+19, "conduction_bottom_at": "M", "distance_to_the_next_conduction_band_eV": 0.35, "hole_mass_mₑ": 0.32, "hole_masses_by_direction_mₑ": {"in the ab plane": 0.85, "along c": 0.14}, "hole_density_of_states_mass_mₑ": 0.52, "effective_density_of_valence_states_at_300_K_per_cm3": 9.4e+18, "valence_top_at": "Γ", "distance_to_the_next_valence_band_eV": 0.05}, "structure": {"cell": {"a": 4.756, "c": 15.643}, "sites": [["Ba", "1a", 0, 0, 0], ["Mg", "1b", 0, 0, 0.5], ["Mg", "2d", "1/3", "2/3", 0.2048], ["Mg", "2d", "1/3", "2/3", 0.67], ["Bi", "2d", "1/3", "2/3", 0.3962], ["Bi", "2d", "1/3", "2/3", 0.8581]], "relaxed_in": "r²SCAN+rVV10", "starting_structure": "a calculated one, made by putting other elements into a structure from the Materials Project or the Crystallography Open Database and relaxing it with the learned potential PET-OMat"}, "ground_state": {"method": "r²SCAN+rVV10", "program": "dft", "energy_above_hull_meV_per_atom": 7, "magnetic_order": "none"}, "notes_on_the_results": {"notes": ["Spin–orbit coupling, which is left out, takes much of HSE06's gap, so the real masses may be far from these, and even several times lighter.", "With spin–orbit coupling HSE06 leaves little or no gap, so the real crystal may be a semimetal without these band edges."]}, "run_times": {"this_property": ["r²SCAN+rVV10 single point with band energies (10 atoms, 98 k-points, bands at 27 k-points): 14 s on 4 vCPUs (AMD EPYC).", "r²SCAN+rVV10 single point with band energies, 5 runs (10 atoms, 98 k-points): from 9 s (bands at 251 k-points) to 14 s (bands at 320 k-points) on 16 vCPUs (AMD EPYC), summing to 58 s.", "BoltzTraP2, band interpolation and Boltzmann transport (10 atoms, 6 bands, 633 irreducible k-points): 16 s on 4 vCPUs (AMD EPYC).", "Together these used 17 vCPU-minutes."]}}